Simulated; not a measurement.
{"property": "core-level binding energies and their shifts (XPS)", "surface": "amorphous Si₃N₄ with 4.3 NH₂ and 4.3 NH per nm²", "species": "BF3 (boron trifluoride), adsorbed whole. Its B is bonded to 1 N of the surface.", "structure_from": "r²SCAN+rVV10 in our DFT code relaxed it, after a search with a learned potential. It's the lowest structure found in which the adsorbate stays whole, and its reactions, which may lead lower, weren't searched for. In that functional it lies at -1.66 eV from the clean slab and the free adsorbate.", "series": ["Core levels after adsorption of the compounds MF3 on amorphous Si₃N₄ with 4.3 NH₂ and 4.3 NH per nm², changing the central atom M"], "slab": "The slab was cut from a glass that learned NEP potentials quenched from the melt, and that r²SCAN+rVV10 relaxed to zero stress. Its lower part is held, and the cut bonds there are capped with H. The learned PET-MAD-S 1.6 annealed both the glass and the slab's top, and r²SCAN+rVV10 then chose among several forms. Here its cell has 31 Si, 46 N, 28 H, B and 3 F in all, on 1.16 nm², which makes 0.86 of the added species per nm². This is one patch of 1.2 nm² of one glass, whose sites differ from each other and from other patches'. Its top has tetrahedra that share an edge, which may be unusually reactive. The clean face is metastable, as a rearranged form of a slab of 105 atoms lies about 2.9 eV lower in r²SCAN+rVV10.", "definition": "A binding energy is the energy that takes one electron out of that atom's core shell, with the other electrons relaxed and the nuclei held, as in the main line of an X-ray photoelectron spectrum (XPS). It counts from the clean face's vacuum level, with the substrate's own lines held where they are on the clean face, as spectra are aligned in practice. A measured spectrum counts from the sample's Fermi level, and so lies several eV lower, so it's the distances between the lines here, the substrate's included, that compare with one. A shift is this line less the other, so that a positive one is a higher binding energy. Its initial-state part is the change in the depth of the shell's Kohn–Sham level without a hole, and its final-state part is the rest, which is negative where the hole is better screened. Satellites, multiplets and vibrations are left out.", "method": "Plane-wave PAW DFT in VASP 6.6.1, in r²SCAN, HSE06 and PBEsol, all on that one structure, with a cutoff of 450 eV, real-space projectors, Gaussian smearing of 0.05 eV, the Γ point, and the Coulomb kernel cut off across the vacuum. The PAW files are Si_GW, N_GW, H, B and F. Each energy is the difference of two self-consistent total energies, with and without the hole (ΔSCF). The hole is spherical and has no spin, and the rest of the core is frozen. The runs have no spin. The electron leaves the slab. Our own classical correction turns the thin slab, with a hole in every cell, into a thick solid with one hole. It treats the hole as a charge in a layered dielectric (after Komsa and Pasquarello, Phys. Rev. Lett. 110, 095505, 2013), whose permittivity is the slab's own answer to a field in r²SCAN. With a hole the bands' fillings are held, with few or no empty bands, so VASP's warnings of too few bands and of their order are expected. The energy is minimised until a step gains under 3 meV, or for at most 16 steps (twice, if those still gain over 30), in PBEsol from the ground state's orbitals, and then in each other functional from the last one's. That aims at the state which grows out of the ground state, though where the hole pulls an empty level down, electrons can drift into it. Charges are Bader's, from critic2, and count the hole's own. They're only a rough guide to a shift, since a hole makes its atom's basin swell, and the border between two atoms of one element moves easily. So a species' gain of Bader electrons overstates what the hole draws from the slab, most of all where its atom is bonded to the surface. A bond here is a distance within about 0.4 Å of the sum of two covalent radii.", "scale": "The calculation gives only differences, so each functional is made to match one measured line of each element, which no shift depends on: B 1s at 199.98 eV in BCl3 gas (as given by Beach, 1985); F 1s at 694.31 eV in HF gas (as given by Beach, 1985); N 1s at 405.52 eV in NH3 gas (as given by Jana and Herbert, 2023); Si 2p3/2 at 107.1 eV in SiH4 gas (our estimate from the 107.3 eV that Ozaki et al., 2016 give for Si 2p, which we take for the doublet's centre).", "known_errors": "Our lab check was on OH, water and small molecules on oxides, half of them on TiO₂. r²SCAN missed 14 measured shifts between two lines of one element in one sample by 0.30 eV on average, or 11% of their mean size (HSE06 by 0.31 eV and PBEsol by 0.29 eV), and by 1.1 at most, and had the right sign in 14 of the 14 of 0.2 eV or more. It missed 4 distances between lines of unlike elements by 0.34 eV on average, or 0.16% (HSE06 by 0.26 eV and PBEsol by 0.53 eV), and by 0.5 at most. That met our own marks. It had no case like this one, with such a species on this sort of substrate, so these values' errors may be larger. On the molecules by which we chose the PAW files, r²SCAN's shifts differed on average from those of all-electron PySCF, whose whole core relaxes, by 0.10 eV for B (3%; 5 molecules; 0.12 eV in the final-state part alone), 0.03 eV for F (3%; 8 molecules; 0.01 eV in the final-state part alone), 0.04 eV for N (1%; 8 molecules; 0.02 eV in the final-state part alone) and 0.18 eV for Si (7%; 6 molecules; 0.11 eV in the final-state part alone). In tests on a few insulators and semiconductors, a line moved by 0.03 eV on average and 0.16 at most with the holes twice as far apart, at the same coverage (21 holes, in PBEsol); by 0.03 eV on average and 0.10 at most with a thicker slab (9 holes, in PBEsol); by 0.01 eV on average and 0.08 at most with a finer k-mesh (15 holes, in PBEsol); by 0.03 eV on average and 0.13 at most with a cutoff of 600 eV and exact projectors (9 holes, in r²SCAN). Between our thin slabs of one compound, the distance of the substrate's own lines from each other varies by up to about 0.4 eV (0.7 in SrTiO₃). No shift of a surface species from a free molecule was checked against measurements, and such a one also has the error of the face's vacuum level. The lines are for this coverage, and include the field of the species in the other cells. In three PBEsol tests outside metals, a quarter of the coverage moved a line by 0.14 to 0.37 eV, or 14 to 27% of the species' change to the vacuum level. A line also depends on its structure: bonds 0.02 Å shorter moved one molecule's Hf 4f by 0.22 eV.", "substrate": {"about": "Its own lines are of a hole on one atom near the clean slab's middle, which is only 5 Å under its outermost atoms, moved by their initial-state shifts to the mean of that element's atoms there.", "binding_energy_eV": {"Si 2p3/2": {"r²SCAN": 105.23, "HSE06": 105.27, "PBEsol": 105.11}, "N 1s": {"r²SCAN": 401.02, "HSE06": 401.07, "PBEsol": 401.17}}, "standard_deviation_of_those_atoms'_levels_in_r²SCAN_eV": {"Si": 0.29, "N": 0.36}, "electronic_permittivity_in_the_slab's_middle_in_r²SCAN": 4.1, "change_of_the_vacuum_level_from_the_clean_face's_in_r²SCAN_eV": 0.91}, "lines": [{"line": "B 1s", "atom": "B1", "which_is": "B in BF3, bonded to 3 F, and to N of the surface", "atoms_like_it_with_itself": 1, "bond_lengths_ang": {"F": [1.38, 1.39, 1.39], "surface N": [1.63]}, "height_over_the_clean_face's_outermost_heavy_atom_ang": 0.0, "binding_energy_eV": {"r²SCAN": 197.96, "HSE06": 197.83, "PBEsol": 197.85}, "shifts": [{"from": "free BF3's B bonded to 3 F", "eV": {"r²SCAN": -4.95, "HSE06": -5.03, "PBEsol": -4.9}, "initial-state_part_in_r²SCAN_eV": -2.49, "final-state_part_in_r²SCAN_eV": -2.46}], "in_r²SCAN": {"bader_charge_without_and_with_the_hole_e": [2.43, 2.15], "species'_gain_of_bader_electrons_with_the_hole": 0.56, "correction_for_the_hole's_images_already_included_eV": 2.52}}, {"line": "F 1s", "atom": "F2", "which_is": "F in BF3, bonded to B", "atoms_like_it_with_itself": 3, "bond_lengths_ang": {"B": [1.39]}, "height_over_the_clean_face's_outermost_heavy_atom_ang": 0.5, "binding_energy_eV": {"r²SCAN": 690.1, "HSE06": 690.04, "PBEsol": 690.08}, "shifts": [{"from": "free BF3's F bonded to B", "eV": {"r²SCAN": -4.7, "HSE06": -4.77, "PBEsol": -4.71}, "initial-state_part_in_r²SCAN_eV": -2.93, "final-state_part_in_r²SCAN_eV": -1.77}], "in_r²SCAN": {"bader_charge_without_and_with_the_hole_e": [-0.85, -0.01], "species'_gain_of_bader_electrons_with_the_hole": 0.11, "range_of_the_like_atoms'_initial-state_shifts_from_this_one_eV": [-0.18, 0.06], "correction_for_the_hole's_images_already_included_eV": 2.6}}, {"line": "N 1s", "atom": "N3", "which_is": "surface N bonded to 2 H and Si, and to B of the species", "atoms_like_it_with_itself": 1, "bond_lengths_ang": {"H": [1.02, 1.02], "Si": [1.84], "species B": [1.63]}, "height_over_the_clean_face's_outermost_heavy_atom_ang": -0.9, "binding_energy_eV": {"r²SCAN": 404.1, "HSE06": 404.16, "PBEsol": 404.02}, "shifts": [{"from": "the substrate's own line", "eV": {"r²SCAN": 3.08, "HSE06": 3.09, "PBEsol": 2.85}, "initial-state_part_in_r²SCAN_eV": 2.15, "final-state_part_in_r²SCAN_eV": 0.93}], "in_r²SCAN": {"bader_charge_without_and_with_the_hole_e": [-1.65, -1.49], "correction_for_the_hole's_images_already_included_eV": 2.37}}], "agreement_of_the_functionals": {"shifts_whose_sign_they_agree_on": 3, "shifts_whose_sign_they_disagree_on": 0, "their_mean_span": "0.14 eV, or 3% of the shifts' mean size"}, "clean_face's_top_atoms'_binding_energies_in_r²SCAN_eV": ["N bonded to 2 H and Si, 1.0 Å deep: 402.50", "N bonded to H and 2 Si, 2.2 Å deep: 401.38", "N bonded to 3 Si, 3.2 Å deep: 400.43", "N bonded to 3 Si, 3.0 Å deep: 401.13"], "structure": {"about": "In Å, with z along the outward normal. The atoms with lines are numbered, and the rest of the species and the slab's nearest atoms follow.", "cell_ang": [[10.728, 0.0, 0.0], [0.593, 10.854, 0.0], [0.0, 0.0, 20.0]], "atoms": ["B1 0.00 0.00 0.00", "F2 0.22 -1.25 0.56", "N3 -1.39 -0.09 -0.86", "F 1.05 0.34 -0.85", "F -0.22 0.97 0.96", "H -1.73 0.87 -0.97", "H -2.05 -0.56 -0.24", "Si -1.46 -0.89 -2.51", "H -1.28 -2.88 0.55", "H 2.08 -1.05 -2.32", "H 2.34 -2.26 -0.48", "H 3.33 1.79 -0.62", "N -0.69 -2.40 -2.26", "N -0.62 0.24 -3.54", "N -3.13 -0.99 -2.95", "H -1.96 3.08 -0.13", "N 1.73 -1.33 -3.23", "N 2.08 1.18 -3.57", "N -2.09 -3.13 -0.01", "H -3.83 -1.92 -0.33", "Si 1.01 -0.02 -3.99", "N -2.55 1.93 -3.03", "N 0.10 2.89 -2.67", "H 3.83 -1.53 -0.67", "Si -3.63 0.64 -3.35", "N 3.24 -2.31 -0.92", "Si 1.76 2.83 -3.19", "Si -0.97 1.97 -3.71"]}, "run_times": ["the ground state of a slab in VASP, in PBEsol and then r²SCAN and then HSE06, with its answer to a field (109 atoms): 723 s on 16 vCPUs (Intel Xeon).", "a core hole of a slab in VASP, in PBEsol and then r²SCAN and then HSE06, 3 runs (109 atoms): 288 to 374 s each on 16 vCPUs (AMD EPYC)."]}